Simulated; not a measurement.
{"formula": "Zr5Fe6Al", "space_group": "Immm", "property": "magnetic ground state among collinear orders", "method": {"name": "r²SCAN", "program": "dft", "known_error": "On metals of V to Ni other than oxides and halides in our tests, it told rightly whether a magnet has a net moment or is an antiferromagnet in 82 of 96, made strong magnets' net moments 14% too large on average, and gave moments to 13 of 22 that have no magnetic order. Its competing phases and elements may have used any of our builds. Put on one zero, their energies agreed within 0.13 meV per atom in nine of ten, but about one magnetic run in fifty ended in another state."}, "notes": ["The moments are spins alone, and a site's is that within a sphere whose radius is about 0.4 of its atom's shortest bond.", "A label such as Zr1 counts that element's sites, in the structure's order.", "Moments that are too large can reverse the polarisation's sign, as they do in iron.", "r²SCAN puts the magnetic metals Cr, Fe and Co too low in energy beside many of their compounds, so one that has been made can seem unstable, most of all where that element is among its competing phases.", "In our tests r²SCAN made most magnetic metals' net moments too large, a few by over half. A weak moment can be several times too large, and even a large one may not be real."], "caution": "Some of these results are doubtful; see the notes after them.", "structure": {"cell": {"a": 4.498, "b": 6.372, "c": 13.695}, "sites": [["Zr", "2a", 0, 0, 0], ["Zr", "4i", 0, 0, 0.3438], ["Zr", "4j", 0.5, 0, 0.1709], ["Fe", "4h", 0, 0.2557, 0.5], ["Fe", "8l", 0, 0.2514, 0.164], ["Al", "2d", 0.5, 0, 0.5]], "relaxed_in": "r²SCAN", "starting_structure": "a guess, made by putting other elements into a known structure and scaling its cell"}, "values": {"magnetic_order": "ferrimagnetic", "kind_of_order_is_decided_in_this_method": false, "net_moment_μB_per_formula_unit": 7.68, "magnetisation_T": 0.46, "site_moments_μB": {"Zr1": -0.52, "Zr2": -0.53, "Zr3": -0.59, "Fe1": 2.31, "Fe2": 2.23, "Al": -0.11}, "spin_polarisation_at_fermi_level_percent": -27, "list_of_orders": [{"order": "parallel spins on Fe1 and Fe2 with Zr1, Zr2 and Zr3 opposed", "energy_meV_per_magnetic_atom": 0}, {"order": "spins opposed in all of the Fe1–Fe1 pairs at 3.11 Å, all of the Fe2–Fe2 pairs at 3.17 Å, none of the Fe1–Fe2 pairs at 3.18 Å, none of the Fe2–Fe2 pairs at 3.26 Å and none of the Fe1–Fe2 pairs at 4.60 Å", "energy_meV_per_magnetic_atom": 13.7}, {"order": "spins opposed in none of the Fe1–Fe1 pairs at 3.11 Å, none of the Fe2–Fe2 pairs at 3.17 Å, half of the Fe1–Fe2 pairs at 3.18 Å, half of the Fe2–Fe2 pairs at 3.26 Å and all of the Fe1–Fe2 pairs at 4.60 Å", "energy_meV_per_magnetic_atom": 17.5}]}, "ground_state": {"method": "r²SCAN", "program": "dft", "energy_above_hull_meV_per_atom": 196}, "notes_on_the_results": {"notes": ["By their coarse meshes of k-points, the list's energies can be several meV off.", "The polarisation is averaged over about 0.1 eV, and is negative since it favours the minority spin.", "The magnetic order is undecided, since the lowest states are too close to rank with confidence. One of them has opposed spins and no net moment, and the values are for another.", "This is the lowest state found from 27 collinear starts. The list's distances and energies, per Fe, are from rougher runs with fewer k-points, on the structure relaxed from parallel spins. With the two compared states relaxed and with the full k-points, the best other state whose large spins aren't parallel lies 3.6 meV per Fe higher. The list leaves out further states, from +72 up.", "The best other state, which lay at +13.7 meV per Fe in the rougher runs, has relaxed into a structure that differs from the ground state's by a strain of up to 1.7% and shifts of up to 0.03 Å. A start with parallel spins that is relaxed from there reaches no clearly lower form."]}}